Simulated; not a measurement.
{"formula": "Cs2Nb3O5Cl7", "space_group": "C2/c", "property": "electric field gradients and quadrupole couplings", "method": {"name": "r²SCAN+rVV10", "program": "dft", "known_error": "In our tests on 74 crystals, 83 quadrupole couplings of various elements lay typically 10% from the measured ones, and within 25% four times in five, though small ones can be far off."}, "notes": ["The gradients are for atoms at rest. Vzz is the tensor's principal value of largest size. A coupling is the size of eQVzz/h, for the isotope's tabulated quadrupole moment Q (Stone, IAEA, INDC(NDS)-0833, 2021). A site's number counts its element's sites in the structure's order.", "The remaining notes are on the crystal's structure and ground state.", "The gap in r²SCAN+rVV10 is typically 20 to 30% too narrow, by our tests."], "caution": "Some of these results are doubtful; see the notes after them.", "values": {"sites": {"Cs": {"Vzz_1e21_V_per_m2": -3.98, "asymmetry": 0.95, "isotope": "133Cs", "quadrupole_coupling_size_MHz": 0.33, "highest_NQR_line_MHz": 0.064}, "Nb1": {"Vzz_1e21_V_per_m2": 13.9, "asymmetry": 0.14, "isotope": "93Nb", "quadrupole_coupling_size_MHz": 108, "highest_NQR_line_MHz": 18.0}, "Nb2": {"Vzz_1e21_V_per_m2": -14.5, "asymmetry": 0.79, "isotope": "93Nb", "quadrupole_coupling_size_MHz": 112, "highest_NQR_line_MHz": 17.7}, "O1": {"Vzz_1e21_V_per_m2": -4.65, "asymmetry": 0.18, "isotope": "17O", "quadrupole_coupling_size_MHz": 2.88, "highest_NQR_line_MHz": 0.858}, "O2": {"Vzz_1e21_V_per_m2": -2.86, "asymmetry": 0.1, "isotope": "17O", "quadrupole_coupling_size_MHz": 1.77, "highest_NQR_line_MHz": 0.531}, "O3": {"Vzz_1e21_V_per_m2": -2.07, "asymmetry": 0.52, "isotope": "17O", "quadrupole_coupling_size_MHz": 1.28, "highest_NQR_line_MHz": 0.367}, "Cl1": {"Vzz_1e21_V_per_m2": 7.07, "asymmetry": 0.14, "Vzz_axis": "along c", "isotope": "35Cl", "quadrupole_coupling_size_MHz": 14.0, "highest_NQR_line_MHz": 7.01}, "Cl2": {"Vzz_1e21_V_per_m2": 8.62, "asymmetry": 0.08, "Vzz_axis": "towards a neighbouring Nb", "isotope": "35Cl", "quadrupole_coupling_size_MHz": 17.0, "highest_NQR_line_MHz": 8.52}, "Cl3": {"Vzz_1e21_V_per_m2": 8.55, "asymmetry": 0.08, "Vzz_axis": "towards a neighbouring Nb", "isotope": "35Cl", "quadrupole_coupling_size_MHz": 16.9, "highest_NQR_line_MHz": 8.45}, "Cl4": {"Vzz_1e21_V_per_m2": 8.19, "asymmetry": 0.17, "Vzz_axis": "towards a neighbouring Nb", "isotope": "35Cl", "quadrupole_coupling_size_MHz": 16.2, "highest_NQR_line_MHz": 8.13}}}, "structure": {"cell": {"a": 17.177, "b": 8.874, "c": 11.096, "beta": 109.7}, "sites": [["Cs", "8f", 0.1996, 0.0468, 0.3545], ["Nb", "4e", 0, 0.4657, 0.25], ["Nb", "8f", 0.0028, 0.2128, 0.976], ["O", "4a", 0, 0, 0], ["O", "8f", 0.0008, 0.3981, 0.8764], ["O", "8f", 0.0007, 0.2868, 0.1247], ["Cl", "4e", 0, 0.9051, 0.25], ["Cl", "8f", 0.1467, 0.2102, 0.616], ["Cl", "8f", 0.1481, 0.4414, 0.3257], ["Cl", "8f", 0.1515, 0.2178, 0.0419]], "relaxed_in": "r²SCAN+rVV10", "starting_structure": "a calculated one from the Materials Project"}, "ground_state": {"method": "r²SCAN+rVV10", "program": "dft", "energy_above_hull_meV_per_atom": 0, "magnetic_order": "none"}, "notes_on_the_results": {"notes": ["By Löwdin's projections, Cl2's p orbital along the axis of Vzz holds 1.70 electrons, and the two across it 1.84 each on average; Cl3's p orbital along the axis of Vzz holds 1.70 electrons, and the two across it 1.84 each on average; Cl4's p orbital along the axis of Vzz holds 1.70 electrons, and the two across it 1.83 each on average. These counts move charge from anions to cations, so they compare only between sites with like neighbours, and to about 0.03 electron. In our tests an imbalance of under 0.2 electron followed the gradient poorly.", "Where the asymmetry is near 1, Vzz's sign and axis say little."]}, "run_times": {"this_property": ["r²SCAN+rVV10 single point with electric field gradients (34 atoms, 60 k-points): 28 s on 16 vCPUs (AMD EPYC).", "r²SCAN+rVV10 single point (34 atoms, 60 k-points): 45 s on 16 vCPUs (AMD EPYC).", "Together these used 19 vCPU-minutes."]}}